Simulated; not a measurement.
{"material": "amorphous Ge₂₄Se₆₅Te₁₁", "nominal_atomic_percent": {"Ge": 24.0, "Se": 65.0, "Te": 11.0}, "how_its_cells_were_made": "A learned potential (a NEP) cooled 6 melts of about 100 atoms (starting temperature 1200 K) at 0.7 K/ps, under 0.3 GPa, and another, PET-MAD, annealed them. VASP, in r²SCAN+rVV10 without spin, then relaxed each glass's atoms and volume at 0 K. The melts were cooled under a load, which was chosen to bring six trial glasses near their measured densities. So fast a quench leaves more disorder than a real glass has, and the composition may really crystallise or unmix.", "cell": "Number 2 of 6. One cell's values scatter about the glass's.", "atoms_in_the_cell": {"Ge": 24, "Se": 65, "Te": 11}, "structure": {"method": "A learned potential's quench, last relaxed in r²SCAN+rVV10 by our DFT code.", "cubic_cell_side_angstrom": 14.641, "positions_angstrom": {"Ge": [[9.01, 12.65, 6.03], [7.34, 14.02, 10.47], [5.89, 11.08, 5.21], [5.76, 3.81, 3.1], [11.33, 3.68, 10.54], [9.62, 6.02, 7.55], [13.54, 3.14, 6.32], [0.27, 9.36, 5.63], [3.21, 12.39, 4.61], [8.84, 2.58, 11.81], [2.7, 7.05, 11.22], [13.06, 1.86, 2.71], [4.14, 1.97, 1.29], [7.07, 7.32, 8.26], [12.54, 8.28, 3.19], [0.34, 7.39, 13.64], [8.57, 6.25, 11.27], [0.13, 11.03, 8.21], [10.3, 14.55, 3.4], [0.23, 13.03, 11.12], [0.92, 0.94, 0.37], [14.38, 1.66, 9.48], [3.37, 9.38, 13.94], [10.65, 11.11, 2.68]], "Se": [[6.18, 1.57, 2.39], [10.68, 2.1, 2.61], [4.32, 1.4, 13.63], [13.59, 0.97, 7.34], [1.71, 9.18, 3.73], [7.22, 4.34, 11.65], [5.4, 12.79, 10.72], [7.21, 11.63, 7.13], [3.79, 4.25, 1.86], [1.69, 11.42, 3.02], [10.82, 3.45, 12.83], [1.09, 8.87, 7.83], [13.79, 6.57, 2.11], [7.57, 4.99, 8.03], [6.73, 0.95, 8.79], [4.33, 0.84, 5.97], [7.05, 7.91, 10.56], [2.09, 2.04, 13.27], [3.38, 5.87, 9.27], [1.07, 9.45, 14.55], [1.42, 5.36, 14.2], [3.45, 5.68, 13.05], [2.3, 14.32, 5.7], [9.04, 8.26, 7.27], [5.49, 4.09, 5.46], [12.95, 10.48, 2.41], [3.79, 10.75, 6.22], [9.88, 11.05, 13.23], [13.43, 0.27, 11.15], [10.27, 13.78, 7.73], [1.52, 12.71, 9.17], [12.86, 6.89, 14.6], [10.16, 10.84, 4.99], [0.34, 7.36, 11.26], [12.14, 13.93, 4.76], [3.82, 9.13, 11.6], [13.64, 3.87, 10.13], [4.24, 11.6, 14.36], [10.68, 6.01, 9.85], [1.76, 12.98, 12.92], [9.6, 9.35, 1.45], [12.98, 8.0, 5.49], [5.08, 7.92, 7.15], [13.58, 11.07, 11.5], [14.4, 11.67, 5.97], [4.32, 7.99, 0.97], [13.7, 14.23, 3.04], [2.1, 1.71, 9.2], [7.58, 5.23, 2.58], [12.67, 11.04, 9.34], [5.37, 12.87, 3.73], [8.31, 14.46, 4.66], [13.83, 2.56, 0.58], [0.08, 13.39, 14.52], [2.37, 0.66, 2.22], [11.18, 3.06, 6.5], [9.67, 7.06, 13.24], [10.2, 13.1, 1.51], [14.24, 3.38, 4.07], [7.61, 11.28, 12.64], [6.8, 9.43, 3.82], [10.2, 7.73, 3.06], [7.19, 5.19, 0.23], [10.69, 5.2, 5.65], [9.79, 2.18, 9.61]], "Te": [[6.58, 11.03, 0.41], [10.77, 9.01, 12.0], [5.86, 7.19, 4.84], [1.72, 5.99, 5.33], [6.67, 7.73, 14.62], [3.08, 3.44, 5.87], [0.15, 5.15, 7.43], [2.91, 3.66, 10.64], [7.81, 0.5, 12.84], [9.61, 12.71, 9.91], [4.63, 14.14, 8.39]]}}, "density": {"method": "The volume that VASP's r²SCAN+rVV10 gave after the learned potential's quench.", "known_error": "It was about 4% under the measured density in 32 chalcogenide glasses and films.", "g_per_cm3": 4.38}, "thermal_conductivity": {"method": "Calculated by the harmonic theory of Allen and Feldman, in r²SCAN+rVV10 without spin, by our plane-wave PAW DFT code. That relaxed the cell's atoms again at its volume, to 0.003 eV/Å, and found its force constants by perturbation theory, at 300 eV and Γ. They were interpolated to 4×4×4 wavevectors, with the long-ranged forces of the Born charges. A mode's diffusivity sums its couplings to the others by the heat flux, and we gave that sum's delta function a Gaussian's standard deviation of 0.37 meV, which is four spacings of the lower half of the modes. The modes have Bose–Einstein statistics, and the structure is frozen at every temperature. Anharmonicity, the long free paths of sound waves, any electrons' heat and a film's interfaces are left out.", "known_error": "It usually reads low, and it failed its check on changes. For about 35 chalcogenide glasses and films at room temperature, it gave a median of about 0.75 of the measured value, and 0.6 to 1.15 for eight in ten. Most bulk selenides read about 0.7, as did Ge₂Sb₂Te₅, the best-measured film, while one laboratory's films and two Te-rich glasses mostly read high. It followed the changes among bulk Ge–Ga–Se glasses, but among like tellurides it did worse than assuming none. Other temperatures are unchecked, and many such glasses soften or crystallise below 600 K.", "cautions": ["Some of these results are doubtful; see the notes after them."], "at_300_k_w_per_m_k": 0.122, "along_x_y_and_z_at_300_k_w_per_m_k": [0.116, 0.13, 0.119], "by_temperature_w_per_m_k": {"100 K": 0.11, "150 K": 0.116, "200 K": 0.119, "250 K": 0.121, "300 K": 0.122, "400 K": 0.123, "500 K": 0.123, "600 K": 0.123}, "notes_on_the_results": {"cautions": ["In this cell, some interpolated modes away from Γ are imaginary, and are left out."]}}, "dielectric_response": {"method": "Perturbation theory in r²SCAN+rVV10 by our DFT code, on one shifted k-point, with the ions' part from the harmonic modes at Γ. One soft mode can dominate that part in a cell.", "known_error": "These weren't checked against measurements, and defect levels in a quenched cell's gap can inflate them. In 99 chalcogenide cells the electronic constant was a median 6% above that of a method in VASP, and the static one 9%. In this cell, the program warned that the k-points may be too few for this response.", "electronic_dielectric_constant": 7.51, "static_dielectric_constant": 11.7, "mean_born_charges_e": {"Ge": 2.38, "Se": -0.97, "Te": 0.55}}, "run_times": ["r²SCAN+rVV10 relaxation, perturbation theory with a field and Allen–Feldman sums in our DFT code (100 atoms): 1,051 s on 16 vCPUs (AMD EPYC)."]}